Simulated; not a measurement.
{"formula": "Rb2K2HgAs2", "space_group": "R-3m", "property": "effective masses", "method": {"name": "r²SCAN+rVV10 without spin–orbit coupling or phonons, as the bare bands' conductivity masses, averaged over each edge's carriers at 300 K", "program": "The DFT code and BoltzTraP2 26.3.1", "known_error": "In our tests against HSE06 with spin–orbit coupling, r²SCAN's mean masses were 8% off for the electrons of 12 semiconductors and 13% off for the holes of nine, which were mostly too light."}, "notes": ["A carrier's mass is the harmonic mean over directions.", "The distance to the next band is the least at one k-point, among the states within 0.1 eV of the edge.", "Coordinates of k are in the reciprocal axes of the conventional cell.", "The remaining notes are on the crystal's structure and ground state.", "Without spin–orbit coupling, a narrow gap in r²SCAN+rVV10 of a compound of Sb, Te, Hg or Tl can be too wide as well as too narrow."], "structure": {"cell": {"a": 5.876, "c": 27.571}, "sites": [["Rb", "6c", 0, 0, 0.3862], ["K", "6c", 0, 0, 0.2077], ["Hg", "3a", 0, 0, 0], ["As", "6c", 0, 0, 0.0902]], "relaxed_in": "r²SCAN+rVV10", "starting_structure": "a calculated one from the Open Quantum Materials Database"}, "values": {"electron_mass_mₑ": 0.28, "electron_masses_by_direction_mₑ": {"in the ab plane": 0.32, "along c": 0.22}, "electron_density_of_states_mass_mₑ": 0.28, "effective_density_of_conduction_states_at_300_K_per_cm3": 3.6e+18, "conduction_bottom_at": "Γ", "distance_to_the_next_conduction_band_eV": 1.62, "hole_mass_mₑ": 2.6, "hole_masses_by_direction_mₑ": {"in the ab plane": 2.2, "along c": 4.3}, "hole_density_of_states_mass_mₑ": 5.4, "effective_density_of_valence_states_at_300_K_per_cm3": 3.2e+20, "valence_top_at": "zone-boundary point k = (0, 0.5, 1)", "distance_to_the_next_valence_band_eV": 0.2}, "ground_state": {"method": "r²SCAN+rVV10", "program": "dft", "energy_above_hull_meV_per_atom": 4, "magnetic_order": "none"}, "run_times": {"this_property": ["r²SCAN+rVV10 single point with band energies, 2 runs (7 atoms, 108 k-points): 12 s (bands at 28 k-points) and 15 s (bands at 55 k-points) on 4 vCPUs (Intel Xeon).", "r²SCAN+rVV10 single point with band energies, 4 runs (7 atoms, 108 k-points): from 7 s (bands at 125 k-points) to 12 s (bands at 320 k-points) on 16 vCPUs (Intel Xeon), summing to 38 s.", "BoltzTraP2, band interpolation and Boltzmann transport (7 atoms, 3 bands, 343 irreducible k-points): 9 s on 4 vCPUs (AMD EPYC).", "Together these used 13 vCPU-minutes."]}}